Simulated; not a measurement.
{"property": "migration barrier, by several methods", "host": "Al2O3", "host_structure": "θ-phase", "defect": "interstitial Cl", "charge": 1, "unpaired_electrons": 0, "definition": "The highest point of the lowest path that was found on which the guest can travel without end in at least one direction, counted from the defect's lowest form (a form is a relaxed local minimum), at a fixed charge and spin. As for diffusion in equilibrium, the path needn't pass through that form, though a guest that starts there has to get out of it first. The guest may take a host atom's site while that atom stays beside it (within 3.3 Å for the lowest form, unless the path has a lower one, and about 4.7 Å on the way, or 0.3 Å more in the larger cell). It leaves out the energy to form the defect, and any trapping at others. That path is r²SCAN's, for travel along [0 1 0]. A rough first look in r²SCAN tried the charges +1 and −1. This one was taken as the lowest of those over part of the gap. It needn't be the stable one at a given Fermi level.", "in_every_method": "The structures are r²SCAN's, in fixed supercells on the host's r²SCAN lattice, and the other methods' values are at those. A method shares the doubts of those that it builds on. There is no zero-point, thermal or spin–orbit term, and the two functionals have no added dispersion term. The values are for supercells with no spin polarisation, and a state with opposite moments on two parts of the defect can be lower. A charged cell has a uniform background, and no correction, which would nearly cancel in a barrier.", "check_against_measurements": "The only measured barriers of interstitials in oxides were of H, Li and He in TiO₂, SnO₂ and In₂O₃. The methods agreed far better with each other than with those. The search can miss a lower form or path, which no later method would mend, and a measured barrier can include trapping or be along a harder direction.", "methods": [{"method": "r²SCAN", "program": "dft", "how": "Plane-wave PAW DFT, on the host's r²SCAN lattice, with the supercell fixed and all atoms free. Forms were relaxed from many starts and joined by climbing-image elastic bands, in r²SCAN at 420 eV, in 100 sites with one mean-value k-point. The search then went on from its low forms and hops in 240 sites with the Γ point. In all it took 143 relaxations and 117 bands in r²SCAN. r²SCAN's barrier is from single points on the deciding structures, at 520 eV with one mean-value k-point. Those runs were made earlier, and aren't among the times below.", "known_error": "It missed 5 measured barriers in oxides by 0.42 eV on average (at worst 1.16 too low).", "barrier_eV": 0.24}, {"method": "HSE06", "program": "dft", "how": "r²SCAN's value, plus the change from r²SCAN to HSE06 in self-consistent single points, in 100 sites at 520 eV with one mean-value k-point.", "known_error": "It missed 5 measured barriers in oxides by 0.44 eV on average (at worst 1.17 too low).", "barrier_eV": 0.19}, {"method": "RPA+ on r²SCAN's orbitals", "program": "dft", "how": "r²SCAN's value, plus the change from r²SCAN to exact exchange with random-phase correlation and a local short-range correction, evaluated once on r²SCAN's orbitals. That is for the whole cell of 100 sites at 500 eV, without the cores' correlation, at the one k-point (½, ½, 0).", "known_error": "It missed 5 measured barriers in oxides by 0.47 eV on average (at worst 1.16 too low). Another k-point moved its change by up to 0.24 eV in a test with a small gap, and by 0.03 or less in four others.", "barrier_eV": 0.32, "each_run_with_its_scf": ["9.5 minutes on 32 vCPUs, with 18 GiB", "11.4 minutes on 32 vCPUs, with 18 GiB"]}, {"method": "RPA+ on HSE06's orbitals", "program": "dft", "how": "HSE06's value, plus the change from HSE06 to exact exchange with random-phase correlation and a local short-range correction, evaluated once on HSE06's orbitals. That is for the whole cell of 100 sites at 500 eV, without the cores' correlation, at the one k-point (½, ½, 0).", "known_error": "It missed 5 measured barriers in oxides by 0.47 eV on average (at worst 1.16 too low). Other k-points moved its change by up to 0.05 eV in five hops in Si and Ge.", "barrier_eV": 0.27, "each_run_with_its_scf": ["13.7 minutes on 32 vCPUs, with 28 GiB", "12.4 minutes on 32 vCPUs, with 28 GiB"]}, {"method": "CCSD(T) embedded in RPA+", "program": "dft", "how": "The value in RPA+ on HSE06's orbitals, plus the change when coupled cluster with singles, doubles and perturbative triples replaces it for 30 electrons on and around 1 Cl, 3 O and 5 Al, in the same cell and at the same k-point. It keeps about 8 to 11 virtual natural orbitals for each occupied one, with an MP2 correction for more. The rest of the crystal stays in RPA+.", "known_error": "It missed 5 measured barriers in oxides by 0.46 eV on average (at worst 1.13 too low). A larger region or more virtual orbitals moved it by up to 0.03 eV in five simple closed-shell hops.", "barrier_eV": 0.25, "each_run_with_its_scf_and_rpa": ["23.2 minutes on 32 vCPUs, with 27 GiB", "23.7 minutes on 32 vCPUs, with 28 GiB"]}], "warnings_in_those_runs": {"correlation_precision": "With these settings, the correlated method runs partly below double precision."}, "structures": {"about": "r²SCAN's places in the smaller cell, in Å, of the atoms near the change, at the minimum and then at the saddle, where like atoms are paired by nearness. The saddle needn't lie beside the minimum, so the arrows needn't show a single hop, and an atom's periodic image may be nearer to the guest than the place that is shown. A star marks CCSD(T)'s region.", "unit_cell_ang": [[11.807, 0.0, 0.0], [0.0, 2.909, 0.0], [-1.365, 0.0, 5.451]], "supercell_ang": [[4.539, -7.273, 5.451], [-4.539, -7.273, -5.451], [2.729, 0.0, -10.903]], "atoms": ["Cl* 0.00 0.00 0.00 → 0.37 -0.05 -0.53", "O* 0.67 2.83 -0.24 → -0.33 2.81 0.23", "O* -0.63 2.88 0.42 → -0.83 -0.05 0.52", "Al* -0.59 2.86 -1.56 → -0.69 2.79 -1.48", "Al* -0.64 -1.67 1.48 → -0.73 -1.61 1.51", "Al* -0.75 1.48 1.66 → -0.73 1.50 1.51", "Al* -0.69 4.43 1.46 → -0.60 4.32 1.32", "Al* -0.89 -0.04 -2.03 → -1.06 -0.05 -2.55", "O* -0.78 -0.07 2.70 → -0.79 -0.05 2.82", "O 2.30 1.37 -1.10 → 2.32 1.40 -1.06", "O -2.41 -1.50 0.98 → -2.55 -1.56 1.11", "O -2.48 1.39 1.06 → -2.55 1.45 1.11", "O 2.27 4.36 -1.08 → 2.11 4.32 -0.97", "Al 2.43 1.45 0.66 → 2.52 1.41 0.70", "O -0.81 2.89 2.83 → -0.78 2.87 2.75", "O -2.49 4.33 1.06 → -2.43 4.31 0.99", "O 0.62 -0.05 -2.88 → 0.67 -0.05 -2.97", "Al 2.43 4.30 0.67 → 2.51 4.34 0.74", "O 2.14 -1.51 -1.01 → 2.32 -1.51 -1.06", "Al -3.40 -0.06 0.71 → -3.38 -0.05 0.72", "O 0.64 2.84 -2.85 → 0.60 2.79 -2.74", "Al 2.49 2.86 -2.20 → 2.45 2.87 -2.14", "O 1.16 1.43 2.00 → 1.19 1.39 1.94", "O 1.16 4.31 1.97 → 1.21 4.29 1.97", "O -1.58 4.29 -1.76 → -1.61 4.28 -1.78", "O 1.22 -1.53 1.99 → 1.19 -1.49 1.94", "Al 2.48 -0.07 -2.18 → 2.59 -0.06 -2.24", "Al -3.42 2.86 0.74 → -3.43 2.90 0.73", "O -1.65 1.48 -1.83 → -1.71 1.40 -1.83", "O -1.68 -1.55 -1.84 → -1.71 -1.51 -1.83", "Al 2.52 -1.51 0.71 → 2.52 -1.52 0.70", "O -0.28 5.76 0.23 → -0.25 5.77 0.19", "O -0.29 -2.98 0.22 → -0.33 -2.92 0.23", "O 3.40 2.87 1.00 → 3.43 2.88 1.02", "Al -0.69 -2.97 -1.49 → -0.69 -2.90 -1.48"]}, "run_times": ["r²SCAN single point, in the DFT code, 2 runs (101 atoms): 9 to 10 s each on 16 vCPUs (AMD EPYC).", "HSE06 single point, in the DFT code, 2 runs (101 atoms): 36 s each on 16 vCPUs (AMD EPYC).", "RPA+ single point on r²SCAN's orbitals, in the DFT code, 2 runs (101 atoms): 574 to 689 s each on 32 vCPUs (AMD EPYC).", "RPA+ single point on HSE06's orbitals, in the DFT code, 2 runs (101 atoms): 746 to 826 s each on 32 vCPUs (AMD EPYC).", "CCSD(T) within RPA+ single point on HSE06's orbitals, in the DFT code, 2 runs (101 atoms): 1,396 to 1,423 s each on 32 vCPUs (AMD EPYC)."]}